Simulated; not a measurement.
{"formula": "Ra2SrCl6", "space_group": "Immm", "property": "refractive index and optical absorption", "method": {"name": "r²SCAN+rVV10 by independent particles, moved to HSE06's gap, without excitons, local fields, phonons or spin–orbit coupling", "program": "dft", "known_error": "In our tests on 54 crystals with direct gaps over 1.2 eV, it missed the refractive index measured below the gap by 3% on average, while Abbe numbers were about a quarter too high, and absorption near the edge was often only half the measured."}, "notes": ["The onsets rest on HSE06's gap, which is too narrow in such halides, and leave out excitons, which lower a real edge and so take back part of that error. In our tests on five, that gap lay from 1.5 eV under the measured edge of absorption to 0.3 above it.", "The remaining notes are on the crystal's structure and ground state.", "Nearly all the compounds of Ra from which the hull is built are copies of like elements' compounds, so a missing competing phase is likelier than usual.", "The gap of a halide in r²SCAN+rVV10 is typically 25 to 35% too narrow, by our tests."], "values": {"refractive_index_at_long_wavelengths": 1.7, "electronic_permittivity": 2.88, "refractive_index_at_589_nm": 1.72, "birefringence_at_long_wavelengths": 0.003, "birefringence_at_589_nm": 0.004, "abbe_number": 49, "onset_of_direct_absorption_at_1_per_μm_eV": 6.67, "onset_above_band_gap_eV": 0.21, "onset_of_direct_absorption_at_10_per_μm_eV": 7.26, "direct_absorption_at_589_nm_per_μm": 0, "efficiency_of_an_ideal_solar_cell_0.5_μm_thick_by_direct_absorption_percent": 0.0}, "structure": {"cell": {"a": 5.165, "b": 7.337, "c": 15.433}, "sites": [["Ra", "4i", 0, 0, 0.3354], ["Sr", "2a", 0, 0, 0], ["Cl", "4h", 0, 0.2681, 0.5], ["Cl", "8l", 0, 0.2406, 0.1597]], "relaxed_in": "r²SCAN+rVV10", "starting_structure": "a guess, made by putting other elements into another crystal's structure, with its cell estimated from like compounds, by learned potentials and a fit to DFT's volumes"}, "ground_state": {"method": "r²SCAN+rVV10", "program": "dft", "energy_above_hull_meV_per_atom": 28, "magnetic_order": "none"}, "notes_on_the_results": {"notes": ["Every transition is moved up by 0.83 eV, which makes the least direct gap 6.55 eV, as in HSE06. The band gap in HSE06 is 6.47 eV, and without phonons nothing is absorbed between the two.", "The transition across r²SCAN+rVV10's least direct gap, at Γ, is weak: its Kane energy 2|p|²/m is 0.36 eV, as a mean over polarisations (0.00 along a, 1.1 along b and 0.00 along c). The first transition at that point whose mean Kane energy is 1 eV or more lies 0.12 eV higher.", "The polarisations' onsets lie close together: their spread, from where one reaches 1 per μm to where all do, is 0.01 eV.", "Up to 14 eV, the mean ε₂, smoothed by 0.1 eV, has peaks of 6.6 at 9.2 eV and 5.2 at 11.1 eV.", "The remaining notes are on the crystal's structure and ground state.", "The crystal lies 28 meV per atom above another structure of this formula, one built by analogy in space group P-62m."]}, "run_times": {"this_property": ["HSE06 single point with band energies (9 atoms, 32 k-points, bands at 7 k-points): 20 s on 16 vCPUs (Intel Xeon).", "r²SCAN+rVV10 single point with independent-particle optics, 2 runs (9 atoms, 64 k-points): 44 s (1 k-point for the optics, 47 empty bands) and 6.3 min (71 empty bands, k·p interpolation between the k-points) on 4 vCPUs (Intel Xeon).", "Together these used 34 vCPU-minutes."]}}